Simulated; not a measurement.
{"about": "The threshold displacement energy is the least kinetic energy that one atom of a crystal has to be given for a defect to be left behind. It decides which ions and electrons damage the crystal in plasma etching, ion implantation and electron microscopy, and it depends strongly on the direction of the kick.", "case": "Si, bonded to 4 Si, in Si (diamond structure), kicked in one direction (random direction 24, along [1 −0.62 0.12], 43° from pointing at a bonded neighbour)", "series": ["Displacing Si, bonded to 4 Si, in Si (diamond structure), as the kick's direction (indexed in cubic axes) changes", "Displacing an atom A, bonded to 4 A, in crystals A of the diamond structure, with the kick's direction fixed (random direction 24, along [1 −0.62 0.12], 43° from pointing at a bonded neighbour), as the crystal changes"], "method": "Born–Oppenheimer molecular dynamics in r²SCAN, in VASP (plane waves to 300 eV, the PAW files Si, one mean-value k-point, no spin, and Gaussian smearing of 0.1 eV), in a cell of 144 atoms at the lattice constants of r²SCAN. One atom of the relaxed crystal is given the kick, and our own velocity Verlet integrator moves the atoms on VASP's forces. Friction on the half of the atoms that lie farthest from the kick stands in for the rest of the crystal. A trajectory ends once every atom is back on a site of its own element, though not necessarily its first one, or once the damage has stopped changing. In this crystal the damage was watched for twice as long as in others, and wasn't relaxed, so it's read from the last, warm frame. Its thresholds may therefore be too low. In a test with a classical potential, 2 of the 18 vacancies that this rule found healed when they were relaxed, and one became a bond defect. In this crystal's own trajectories, some damage healed only after 0.6 to 1.2 ps, but all 16 of the thresholds' pairs that were followed to about 3 ps lasted. The kick is raised in strides of 20%, or more while no atom gets far, and the first stride that leaves damage is halved. Where an atom first went over 1.8 bonds and came back, at under two thirds of the threshold, the kicks 9.5% on either side are tried too.", "limits": "The nuclei are classical and start at rest, with no thermal or zero-point motion, which would blur the threshold. The electrons stay in their lowest state without spin, so excited states and doping play no part. The cell as a whole is neutral, though a vacancy and an interstitial in it can take opposite charges. Damage counts as lasting if it's still there at the end, however small the barrier to its healing, so much of it may not survive at room temperature. A stronger kick doesn't always leave more damage, and a narrow window of damage can be missed between the kicks that were tried, or below them.", "tests_of_the_method": "The cell's size, the friction and the rules for ending a trajectory were tested without DFT, on 180 thresholds in eight classical models of Si, diamond, SiC, GaN, CdTe, quartz and MgO, against longer runs in cells of about 4,000 atoms with no friction, and with the damage relaxed in both. Of the thresholds for any damage, 60% were the same and 86% within 20%, but 8% differed by over a factor of 1.5, and those for a vacancy and an interstitial did about as well. In the same models a search in steps of 9.5% found a lower window of damage in a tenth of the cases, a median 30% lower. The PAW files' errors at short range are from two free atoms' energy in r²SCAN, in VASP at 400 eV, less that with all electrons, in PySCF. Of 24 relaxed vacancy–interstitial pairs that were drawn at random (in Al2O3, AlN, GaAs, Ge, MgO, Si3N4, SiC, SiGe, SiO2), and run for 0.5 ps at about 250 K, 24 lasted. ", "lab_check": "In tetrahedral semiconductors this method passed its check against measurements. It sets r²SCAN's least threshold for a vacancy and an interstitial, over 10 to 16 directions, against one study's least threshold for each atom, as measured by irradiation with electrons: Si in Si, 10.4 against 12.9 eV (−19%, Loferski and Rappaport, Phys. Rev. 111, 432 (1958)); Ge in Ge, 9.52 against 14.5 eV (−34%, Loferski and Rappaport, Phys. Rev. 111, 432 (1958)); C in diamond, 31.1 against 35 eV (−11%, Phys. Rev. B 14, 3690 (1976)); C in SiC (3C), 18 against 21 eV (−14%, Limoge, C. R. Physique 9, 370 (2008)); As in GaAs, 10.4 against 10 eV (+4%, Barry et al., IEEE Trans. Nucl. Sci. 37, 1726 (1990)); P in InP, 10.4 against 8 eV (+30%, Massarani and Bourgoin, Phys. Rev. B 34, 2470 (1986)); Ga in GaN, 23.7 against 19 eV (+25%, IEEE Trans. Nucl. Sci. (2002)). The median error is 19%, against a pass mark of 25%. Of the 13 pairs whose measured values differ by a factor of 1.5 or more, 11 are in the right order, against a mark of 80%, and the error in their log ratios is 32% of those ratios' size, against a mark of 50%. Our rule for an empty site was changed after InP's first results had been seen. That is 7 of the 14 atoms that were planned, and the rest were left out for their cost and their little use in chips. Indium in InP wasn't among them, as its two measurements disagree (3 to 4 eV, and 6.7), but our 10.4 eV is at least 55% over both, and with 6.7 the pairs' order would just miss its mark. Our damage may be among any element and has to last only a picosecond or less, whereas a measurement is put down to one element, and sees only defects that last far longer.", "crystal_in_r²SCAN": {"name": "Si (diamond structure)", "axes_in_which_directions_are_indexed_Å": {"a": [5.44, 0.0, 0.0], "b": [0.0, 5.44, 0.0], "c": [0.0, 0.0, 5.44]}, "volume_per_atom_Å³": 20.12, "masses_Da": {"Si": 28.08}, "shortest_distance_between_the_supercell's_images_Å": 15.9, "the_struck_atom's_bonds_Å": {"Si": [2.36, 2.36, 2.36, 2.36]}, "the_struck_atom's_Bader_charge": 0.0, "mean_Bader_charges": {"Si": 0.0}}, "direction": {"name": "random direction 24, along [1 −0.62 0.12], 43° from pointing at a bonded neighbour", "unit_vector": [0.845, -0.524, 0.105], "atoms_near_its_line": [{"element": "Si", "ahead_Å": 0.58, "aside_Å": 2.28}, {"element": "Si", "ahead_Å": 1.72, "aside_Å": 1.61}, {"element": "Si", "ahead_Å": 3.72, "aside_Å": 0.96}, {"element": "Si", "ahead_Å": 4.3, "aside_Å": 1.35}]}, "threshold_displacement_energy_in_r²SCAN": {"for_any_lasting_damage": {"eV": 16.4, "between_eV": [15.7, 17.2]}, "for_a_vacancy_and_an_interstitial": {"eV": 16.4, "between_eV": [15.7, 17.2]}, "about": "Each is the middle of the two kicks that it lies between. The second needs an empty site: one that is left over when as many sites as possible are each given an atom of their own, within 0.8 of their shortest bond, or 0.65 for an atom of another element that has a nearer site. Since this crystal's frames are warm, the atom that started on a site also fills it from within a whole bond, if it's on no other site. The second is usually sought up to three times the first, or 153 eV. The first also counts switched bonds and swapped atoms. Either counts damage among any of the crystal's elements, and not only the struck one."}, "kicks_tried_in_r²SCAN": [{"kick_eV": 6.91, "outcome": "no damage: the crystal healed", "farthest_move_of_the_struck_atom_Å": 1.89, "most_kinetic_energy_of_another_atom_eV": 2.7, "fs": 239, "steps": 68, "drift_in_energy_as_percent_of_the_kick": 0.1}, {"kick_eV": 8.29, "outcome": "no damage: the crystal healed", "farthest_move_of_the_struck_atom_Å": 2.25, "most_kinetic_energy_of_another_atom_eV": 2.0, "fs": 194, "steps": 60, "drift_in_energy_as_percent_of_the_kick": 0.0}, {"kick_eV": 9.95, "outcome": "no damage: the crystal healed", "farthest_move_of_the_struck_atom_Å": 2.63, "most_kinetic_energy_of_another_atom_eV": 2.2, "fs": 297, "steps": 88, "drift_in_energy_as_percent_of_the_kick": 0.0}, {"kick_eV": 11.9, "outcome": "no damage: the crystal healed", "farthest_move_of_the_struck_atom_Å": 2.95, "most_kinetic_energy_of_another_atom_eV": 3.1, "fs": 418, "steps": 125, "drift_in_energy_as_percent_of_the_kick": -0.2}, {"kick_eV": 14.3, "outcome": "no damage: the crystal healed", "farthest_move_of_the_struck_atom_Å": 3.29, "most_kinetic_energy_of_another_atom_eV": 3.0, "fs": 369, "steps": 119, "drift_in_energy_as_percent_of_the_kick": -0.5}, {"kick_eV": 15.7, "outcome": "no damage: the crystal healed", "farthest_move_of_the_struck_atom_Å": 3.55, "most_kinetic_energy_of_another_atom_eV": 3.4, "fs": 365, "steps": 121, "drift_in_energy_as_percent_of_the_kick": -0.4}, {"kick_eV": 17.2, "outcome": "damage (empty sites: 1 Si; atoms between sites or sharing one: 1 Si)", "farthest_move_of_the_struck_atom_Å": 4.88, "most_kinetic_energy_of_another_atom_eV": 2.0, "fs": 610, "steps": 147, "drift_in_energy_as_percent_of_the_kick": 0.3}], "course_of_the_weakest_damaging_kick_in_r²SCAN": {"kick_eV": 17.2, "columns": ["fs", "the struck atom's distance from its site, Å", "its kinetic energy, eV", "the cell's potential energy, eV"], "rows": [[4.17, 0.45, 15.92, 1.27], [5.25, 0.56, 15.25, 1.92], [7.48, 0.78, 13.66, 3.38], [11.07, 1.11, 11.46, 4.94], [16.28, 1.55, 10.21, 4.99], [24.68, 2.19, 7.86, 7.3], [37.35, 2.89, 2.91, 10.93], [55.55, 3.28, 1.36, 11.57]], "highest_potential_energy": {"eV": 14.95, "as_percent_of_the_kick": 87, "fs": 82.9, "the_struck_atom's_distance_from_its_site_Å": 3.66}, "most_kinetic_energy_of_another_atom": {"element": "Si", "eV": 1.99, "fs": 19.0}, "closest_approaches_Å": {"Si–Si": 1.85}, "error_of_the_PAW_files_for_two_free_atoms_that_close_as_percent_of_the_kick": "No two atoms came within the range that was tested."}, "what_it_leaves_in_r²SCAN": {"kick_eV": 17.2, "the_struck_atom_ends": "between sites, 4.5 Å from its start", "empty_sites": [{"element": "Si", "from_the_struck_atom's_site_Å": 2.36}], "atoms_out_of_place": 1, "those_atoms": [{"atom": "the struck Si (number 0)", "moved_Å": 4.53, "nearest_site": "Si", "from_that_site_Å": 2.25, "from_the_nearest_empty_site_or_its_periodic_image_Å": 4.3, "neighbours_Å": [["Si", 2.43], ["Si", 2.45], ["Si", 2.5], ["Si", 2.5], ["Si", 2.53], ["Si", 2.68]]}], "atoms_that_took_a_like_atom's_site": 1}, "energies_by_method": {"about": "Single points in VASP, without spin, on the r²SCAN structures from the kick of 17.2 eV, each less the perfect cell's energy in the same method. They show how far the methods agree on the energies behind the threshold, and aren't thresholds themselves.", "potential_energy_of_its_highest_frame": {"r²SCAN": {"eV": 14.95}, "PBEsol": {"eV": 12.59, "percent_over_r²SCAN": -15.8}, "RPBE": {"eV": 13.43, "percent_over_r²SCAN": -10.2}, "HSE06": {"eV": 15.37, "percent_over_r²SCAN": 2.8}, "with_other_settings": {"r²SCAN on four k-points": {"eV": 14.88, "percent_over_r²SCAN": -0.4}}, "the_methods_agree_on_its_sign": true}}, "projectiles_from_r²SCAN's_threshold_for_any_damage": {"about": "The least energy with which each could hand a free atom of this element 16.4 eV, in one head-on collision. These aren't a real ion's thresholds: it loses energy on its way in and pushes on several atoms at once, but in a compound can hand on more by way of another element's atom.", "ions_eV": {"H": 123.0, "He": 37.6, "B": 20.4, "F": 17.0, "Ar": 16.9, "As": 20.7, "Xe": 28.2}, "electron_keV": 179.0}, "structures": {"about": "Lengths are in Å, positions are Cartesian, and atoms are counted from 0.", "primitive_cell": {"symbols": ["Si", "Si"], "cell": [[0.0, 2.72, 2.72], [2.72, 0.0, 2.72], [2.72, 2.72, 0.0]], "positions": [[4.0801, 4.0801, 4.0801], [0.0, 0.0, 0.0]]}, "struck_atom_of_the_primitive_cell": 0, "supercell_in_primitive_vectors": [[-5, 2, 2], [-2, 5, -1], [-1, -2, -2]], "struck_atom_of_the_supercell": {"number": 0, "starts_at": [12.24, -17.68, -4.08]}, "supercell_after_the_kick_of_17.2_eV": {"symbols": ["Si", "Si", "Si", "Si", "Si", "Si", "Si", "Si", "Si", "Si", "Si", "Si", "Si", "Si", "Si", "Si", "Si", "Si", "Si", "Si", "Si", "Si", "Si", "Si", "Si", "Si", "Si", "Si", "Si", "Si", "Si", "Si", "Si", "Si", "Si", "Si", "Si", "Si", "Si", "Si", "Si", "Si", "Si", "Si", "Si", "Si", "Si", "Si", "Si", "Si", "Si", "Si", "Si", "Si", "Si", "Si", "Si", "Si", "Si", "Si", "Si", "Si", "Si", "Si", "Si", "Si", "Si", "Si", "Si", "Si", "Si", "Si", "Si", "Si", "Si", "Si", "Si", "Si", "Si", "Si", "Si", "Si", "Si", "Si", "Si", "Si", "Si", "Si", "Si", "Si", "Si", "Si", "Si", "Si", "Si", "Si", "Si", "Si", "Si", "Si", "Si", "Si", "Si", "Si", "Si", "Si", "Si", "Si", "Si", "Si", "Si", "Si", "Si", "Si", "Si", "Si", "Si", "Si", "Si", "Si", "Si", "Si", "Si", "Si", "Si", "Si", "Si", "Si", "Si", "Si", "Si", "Si", "Si", "Si", "Si", "Si", "Si", "Si", "Si", "Si", "Si", "Si", "Si", "Si"], "cell": [[10.8802, -8.1601, -8.1601], [10.8802, -8.1601, 8.1601], [-10.8802, -8.1601, -8.1601]], "positions": [[14.77, -20.34, -1.41], [8.14, -21.74, -8.19], [17.69, -14.88, -1.41], [13.34, -19.06, -5.15], [6.74, -12.26, -9.45], [2.71, -16.31, -13.67], [9.48, -12.23, -6.83], [5.41, -16.38, -10.9], [9.55, -14.96, -4.1], [5.44, -19.04, -8.18], [12.16, -12.28, -4.06], [8.14, -16.3, -8.16], [12.31, -15.0, -1.39], [8.18, -19.05, -5.46], [14.97, -12.22, -1.36], [10.86, -16.41, -5.39], [17.68, -9.55, -1.36], [13.59, -13.65, -5.38], [17.66, -12.23, 1.33], [13.32, -16.64, -2.72], [20.39, -9.5, 1.34], [16.22, -13.71, -2.71], [4.11, -9.4, -9.49], [-0.15, -13.54, -13.72], [6.8, -9.54, -6.73], [2.64, -13.81, -11.0], [9.46, -6.85, -6.89], [5.5, -10.8, -10.81], [6.82, -12.22, -4.06], [2.65, -16.4, -8.14], [9.5, -9.53, -4.08], [5.44, -13.53, -8.17], [12.09, -6.85, -4.19], [8.17, -10.82, -8.17], [9.47, -12.29, -1.36], [5.45, -16.34, -5.4], [12.24, -9.56, -1.41], [8.13, -13.62, -5.44], [14.9, -6.88, -1.43], [10.86, -10.91, -5.46], [12.27, -12.26, 1.35], [8.2, -16.36, -2.75], [14.98, -9.55, 1.39], [10.85, -13.66, -2.7], [17.62, -6.81, 1.36], [13.63, -10.89, -2.81], [17.72, -9.55, 4.06], [13.62, -13.58, -0.02], [1.18, -9.39, -6.8], [-2.54, -13.46, -10.95], [4.04, -6.71, -6.74], [0.73, -9.97, -11.95], [4.15, -9.43, -4.09], [0.08, -13.6, -8.12], [6.89, -6.73, -4.09], [2.68, -10.78, -8.0], [9.75, -3.84, -4.13], [5.49, -8.06, -8.15], [6.72, -9.55, -1.28], [2.68, -13.61, -5.39], [9.49, -6.76, -1.31], [5.44, -10.88, -5.39], [12.24, -3.94, -1.37], [8.19, -8.15, -5.44], [6.73, -12.1, 1.38], [2.77, -16.32, -2.69], [9.5, -9.54, 1.34], [5.47, -13.55, -2.69], [12.25, -6.85, 1.39], [8.14, -10.87, -2.69], [14.94, -4.04, 1.44], [10.82, -8.19, -2.66], [12.29, -9.56, 4.12], [8.03, -13.5, 0.03], [14.99, -6.77, 4.11], [10.89, -10.93, -0.04], [17.68, -6.81, 6.76], [13.63, -10.92, 2.73], [-1.43, -6.7, -6.84], [-5.41, -10.87, -10.89], [1.36, -6.79, -4.06], [-2.5, -10.79, -8.35], [4.11, -4.09, -4.05], [-0.1, -8.04, -8.21], [1.33, -9.46, -1.34], [-2.77, -13.65, -5.44], [4.11, -6.81, -1.3], [-0.05, -10.89, -5.47], [6.89, -4.04, -1.4], [2.68, -8.15, -5.45], [9.87, -1.32, -1.63], [5.47, -5.39, -5.42], [3.88, -9.55, 1.6], [0.02, -13.57, -2.68], [6.7, -6.87, 1.41], [2.77, -10.8, -2.73], [9.51, -4.1, 1.32], [5.49, -8.09, -2.67], [6.89, -9.48, 4.14], [2.77, -13.55, -0.08], [9.55, -6.79, 4.07], [5.23, -10.81, 0.18], [12.24, -4.02, 4.08], [8.11, -8.19, 0.03], [12.3, -6.78, 6.82], [8.15, -10.86, 2.73], [14.96, -4.03, 6.81], [10.88, -8.21, 2.75], [-1.41, -4.02, -4.13], [-5.45, -8.12, -8.18], [-1.42, -6.77, -1.37], [-5.36, -10.92, -5.52], [1.36, -4.14, -1.33], [-2.73, -8.13, -5.48], [4.12, -1.37, -1.33], [-0.03, -5.43, -5.44], [1.37, -6.85, 1.41], [-2.76, -10.91, -2.72], [4.08, -4.12, 1.41], [-0.07, -8.14, -2.72], [6.86, -1.36, 1.24], [2.77, -5.47, -2.69], [3.95, -6.95, 4.11], [0.02, -10.87, 0.04], [6.73, -4.14, 4.11], [2.75, -8.2, 0.06], [9.47, -1.38, 4.04], [5.48, -5.42, 0.02], [9.53, -4.02, 6.83], [5.36, -8.22, 2.78], [12.2, -4.07, 9.54], [8.19, -8.13, 5.44], [-1.36, -1.3, -1.41], [-5.37, -5.41, -5.53], [1.36, -1.43, 1.31], [-2.73, -5.39, -2.73], [4.04, 1.4, 1.27], [-0.03, -2.75, -2.72], [4.14, -1.38, 3.92], [-0.03, -5.5, 0.03], [6.8, 1.33, 4.11], [2.77, -2.77, 0.01], [4.05, 4.09, 4.07], [0.02, 0.0, -0.03]]}}, "run_times": ["r²SCAN relaxation of the crystal's own cell in VASP (2 atoms): 25 s on 16 vCPUs (AMD EPYC).", "r²SCAN relaxation in VASP (144 atoms): 186 s on 32 vCPUs (AMD EPYC).", "a leg of a r²SCAN trajectory in VASP, 8 runs (144 atoms): 1,113 to 3,634 s each on 32 vCPUs (AMD EPYC, Intel Xeon).", "single points in VASP (r²SCAN, PBEsol, RPBE), 2 runs (144 atoms): 99 to 143 s each on 32 vCPUs (AMD EPYC, Intel Xeon).", "single point in VASP (r²SCAN), 2 runs (144 atoms): 184 to 324 s each on 32 vCPUs (Intel Xeon).", "single points in VASP (r²SCAN, HSE06), 2 runs (144 atoms): 1,165 to 1,307 s each on 32 vCPUs (AMD EPYC).", "r²SCAN single point in VASP, with Bader's charges by critic2 (144 atoms): 74 s on 32 vCPUs (AMD EPYC)."]}